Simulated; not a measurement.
{"formula": "CdIn2O4", "space_group": "Fd-3m", "property": "Seebeck coefficient against doping and temperature", "of": {"carriers": "holes"}, "method": {"name": "Boltzmann equation at a constant relaxation time, on r²SCAN's bands with spin–orbit coupling", "program": "The DFT code and BoltzTraP2 26.3.1", "known_error": "In our only tests with gaps over 1 eV in r²SCAN, on three oxides and TiCoSb, whose gaps reach 2.2 eV, it fell short of all 14 measured coefficients, typically by a third."}, "notes": ["BoltzTraP2 interpolated the bands from 73 k-points that symmetry leaves distinct, and misses further points near the edges by about 3 meV.", "Each mass is that of one parabolic band with as many holes and the same conductivity or Seebeck coefficient.", "While one sign of carrier conducts, the coefficient depends on how the relaxation time changes with energy, and not on its length. The second set of values has scattering in proportion to the density of states, which in doped crystals missed measurements by more, nearly always falling short, and sometimes had the wrong sign.", "Doping only moves the Fermi level in the static crystal's bands, which is crude at 10²¹ per cm³. Phonon drag and polarons are left out, and whether the crystal can be so doped or so heated isn't calculated.", "The remaining notes are on the crystal's structure and ground state.", "The gap of an oxide of Zn, Cd, In or tetravalent Sn in r²SCAN is often half the real one."], "caution": "Some of these results are doubtful; see the notes after them.", "values": {"net_doping_per_cm3": [1e+18, 1e+19, 1e+20, 1e+21], "seebeck_coefficient_microvolt_per_K": {"300 K": [848, 650, 452, 251], "600 K": [901, 703, 505, 306], "900 K": [928, 743, 545, 347]}, "seebeck_coefficient_with_scattering_by_density_of_states_microvolt_per_K": {"300 K": [862, 664, 466, 268], "600 K": [913, 714, 516, 317], "900 K": [-502, 704, 553, 355]}, "conductivity_over_relaxation_time_1e18_per_ohm_m_s": {"300 K": [0.0049, 0.049, 0.49, 4.8], "600 K": [0.0042, 0.042, 0.42, 4.2], "900 K": [0.004, 0.04, 0.4, 4.0]}, "fermi_level_below_the_valence_band_top_eV": {"300 K": [-0.21, -0.15, -0.09, -0.02], "600 K": [-0.45, -0.33, -0.21, -0.09], "900 K": [-0.7, -0.52, -0.34, -0.16]}, "conductivity_mass_in_electron_masses": {"300 K": [5.7, 5.7, 5.7, 5.8], "600 K": [6.7, 6.7, 6.7, 6.8], "900 K": [7.1, 7.0, 7.1, 7.1]}, "seebeck_mass_in_electron_masses": {"300 K": [16, 16, 16, 15], "600 K": [12, 12, 12, 12], "900 K": [11, 11, 11, 11]}, "highest_power_factor_over_relaxation_time_1e10_W_per_m_K2_s": {"300 K": 31, "600 K": 39, "900 K": 48}, "doping_at_that_power_factor_per_cm3": {"300 K": 1e+21, "600 K": 1e+21, "900 K": 1e+21}, "seebeck_coefficient_at_that_power_factor_microvolt_per_K": {"300 K": 251, "600 K": 306, "900 K": 347}, "gap_of_these_bands_eV": 1.56}, "structure": {"origin_choice": 2, "cell": {"a": 9.201}, "sites": [["Cd", "8a", 0.125, 0.125, 0.125], ["In", "16d", 0.5, 0.5, 0.5], ["O", "32e", 0.2631, 0.2631, 0.2631]], "relaxed_in": "r²SCAN", "starting_structure": "a measured one from the Crystallography Open Database"}, "ground_state": {"method": "r²SCAN", "program": "dft", "energy_above_hull_meV_per_atom": 0, "magnetic_order": "none"}, "notes_on_the_results": {"notes": ["The undoped crystal's own electrons and holes change the coefficient by 10 μV/K or more up to 10¹⁸ per cm³ at 900 K, and the second set's often at heavier doping and lower temperature too. Those values hang on the gap, and on giving electrons and holes the same relaxation time. r²SCAN usually makes a gap too narrow. HSE06 gives these bands a gap of 2.53 eV.", "The holes are so heavy that they may hop rather than move in bands, which the calculation assumes.", "The bands have a gap of 1.56 eV, against a gap of 1.57 eV without spin–orbit coupling.", "Within 0.3 eV of their top, the valence bands have maxima at L (one valley), at L (4 valleys, 0.01 eV lower), at X (3 valleys, 0.09 eV lower), at Γ (one valley, shared by 3 bands, 0.11 eV lower) and further off at other points. Valleys with a barrier of under 15 meV between them count as one.", "The highest power factor is sought among the dopings of 10¹⁷ to 10²¹ per cm³ that give the coefficient the carriers' own sign, and leave the Fermi level within 0.5 eV of the gap. At 300, 600 and 900 K it is still rising at one of those limits."]}, "run_times": {"this_property": ["r²SCAN+SOC single point with band energies, 3 runs (14 atoms, 4×4×4 k-mesh): from 7 s (bands at 10 k-points) to 34 s (bands at 87 k-points) on 16 vCPUs (Intel Xeon), summing to 50 s.", "BoltzTraP2, band interpolation and Boltzmann transport (14 atoms, 12 bands, 73 irreducible k-points): 4 s on 4 vCPUs (AMD EPYC).", "BoltzTraP2, band interpolation and search for valleys (14 atoms, 12 bands, 73 irreducible k-points): 2 s on 4 vCPUs (AMD EPYC).", "Together these used 14 vCPU-minutes."]}}